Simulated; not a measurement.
{"formula": "CaAg2Ge2", "space_group": "I4/mmm", "property": "Seebeck coefficient against doping and temperature", "of": {"carriers": "electrons"}, "method": {"name": "Boltzmann equation at a constant relaxation time, on HSE06's bands with spin–orbit coupling, as our own script fitted them to its levels and r²SCAN's", "program": "The DFT code and BoltzTraP2 26.3.1", "known_error": "In our tests on five undoped semimetals at 300 K, it had the wrong sign in two, and missed the measured coefficients by 8 to 79 μV/K, while it gave another, Fe₂VAl, a false gap of about 1 eV. In later tests with the DFT code on ScAs and WSi₂, whose bands overlap by over 1 eV, it had the right signs, and missed their small coefficients by up to 7 μV/K. Our only test on a doped crystal whose bands overlap by over 0.1 eV in r²SCAN was Cu₃SbSe₄, which is really a semiconductor, and there it missed measured coefficients by up to 370 μV/K."}, "notes": ["Each mass is that of one parabolic band with as many electrons and the same conductivity or Seebeck coefficient. Those are of the electrons alone, and count the undoped crystal's own among them. The Seebeck mass is null where no such band was found.", "The values without an axis are for grains of all orientations side by side.", "While one sign of carrier conducts, the coefficient depends on how the relaxation time changes with energy, and not on its length. The second set of values has scattering in proportion to the density of states, which in doped crystals missed measurements by more, nearly always falling short, and sometimes had the wrong sign. Among undoped semimetals it had the measured sign in CoSi, NbP, NbAs, TaAs and ScAs, but on r²SCAN's bands not in Fe₂VAl.", "Doping only moves the Fermi level in the static crystal's bands, which is crude at 10²¹ per cm³. Phonon drag and polarons are left out, and whether the crystal can be so doped or so heated isn't calculated."], "caution": "Some of these results are doubtful; see the notes after them.", "structure": {"cell": {"a": 4.323, "c": 10.895}, "sites": [["Ca", "2a", 0, 0, 0], ["Ag", "4d", 0, 0.5, 0.25], ["Ge", "4e", 0, 0, 0.3901]], "relaxed_in": "r²SCAN", "starting_structure": "a measured one from the Crystallography Open Database"}, "values": {"seebeck_coefficient_microvolt_per_K": null}, "ground_state": {"method": "r²SCAN", "program": "dft", "energy_above_hull_meV_per_atom": 14, "magnetic_order": "none"}, "notes_on_the_results": {"notes": ["The fit to HSE06's levels misses by more than our check allows. So the figures are only a guide, and aren't counted as this crystal's values.", "The bands are r²SCAN's, corrected by a fit to HSE06's own levels at 69 k-points. Near the edges the fit misses a point that is left out of it by about 37 meV, on average.", "The bands have an overlap of 3.61 eV, against an overlap of 3.16 eV in r²SCAN with spin–orbit coupling. A narrow gap or an overlap can change much with the method, and these results with it.", "Within 0.3 eV of their bottom, the conduction bands have minima at the zone-boundary point k = (0.5, 0.5, 0.5) (2 valleys). Here k is in the reciprocal axes of the conventional cell. Valleys with a barrier of under 15 meV between them count as one.", "BoltzTraP2 interpolated the bands from 789 k-points that symmetry leaves distinct, and misses further points in and around the overlap by about 10 meV.", "If the real crystal has a gap, even HSE06 may leave it too narrow or closed, since the structure was relaxed without one, which can move the bonds that set it.", "The undoped crystal's own electrons and holes change the coefficient by 10 μV/K or more up to 10²¹ per cm³ at 300 K, up to 10²¹ at 600 K and up to 10²¹ at 900 K, and the second set's often at heavier doping and lower temperature too. Those values, of which some even have their sign reversed, hang on the overlap, and on giving electrons and holes the same relaxation time.", "The undoped values hang on the overlap, and the coefficient above all on the assumption that electrons and holes have the same relaxation time. At 300, 600 and 900 K the two sets disagree even in its sign, so the bands alone don't settle it.", "No doping that was calculated gives the coefficient the carriers' own sign, so they have no power factor."]}, "run_times": {"this_property": ["r²SCAN+SOC single point with band energies, 10 runs (5 atoms, 512 k-points): from 11 s (bands at 48 k-points) to 25 s (bands at 130 k-points) on 16 vCPUs (AMD EPYC), summing to 2.5 min.", "Gaussian-process model of a hybrid's correction to the bands, 5 runs: 2 s each on 4 vCPUs (AMD EPYC), summing to 10 s.", "HSE06+SOC single point with band energies, 4 runs (5 atoms, 75 k-points, light settings): from 3.1 min (bands at 13 k-points) to 5.0 min (bands at 18 k-points) on 16 vCPUs (AMD EPYC), summing to 16 min.", "BoltzTraP2, band interpolation and Boltzmann transport (5 atoms, 8 bands, 789 irreducible k-points): 38 s on 4 vCPUs (AMD EPYC).", "BoltzTraP2, band interpolation and search for valleys (5 atoms, 8 bands, 789 irreducible k-points): 34 s on 4 vCPUs (AMD EPYC).", "Together these used 5.0 vCPU-hours."]}}